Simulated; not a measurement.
{"formula": "Y2CrS4", "space_group": "Pca2_1", "property": "magnetic ground state among collinear orders", "method": {"name": "r²SCAN", "program": "dft", "known_error": "On insulators without a U in our tests, it told rightly whether a magnet has a net moment or is an antiferromagnet in 124 of 135, missed measured ordered moments by 0.4 μB on average, and gave an order to 9 of 22 that really have none. Its competing phases and elements may have used one too. Put on one zero, their energies agreed within 0.13 meV per atom in nine of ten, but about one magnetic run in fifty ended in another state."}, "notes": ["The moments are spins alone, and a site's is that within a sphere whose radius is about 0.4 of its atom's shortest bond.", "A label such as Cr1 counts that element's sites, in the structure's order.", "r²SCAN puts the magnetic metals Cr, Fe and Co too low in energy beside many of their compounds, so this crystal's energy above the hull may be too high."], "caution": "Some of these results are doubtful; see the notes after them.", "structure": {"cell": {"a": 12.625, "b": 7.542, "c": 12.552}, "sites": [["Y", "4a", 0.1083, 0.112, 0], ["Y", "4a", 0.1277, 0.6136, 0.3606], ["Y", "4a", 0.1359, 0.3628, 0.6917], ["Y", "4a", 0.135, 0.863, 0.6953], ["Cr", "4a", 0.1113, 0.6124, 0.9922], ["Cr", "4a", 0.127, 0.1148, 0.3643], ["S", "4a", 0.0083, 0.1145, 0.8078], ["S", "4a", 0.0265, 0.6129, 0.5548], ["S", "4a", 0.0288, 0.6155, 0.8173], ["S", "4a", 0.0524, 0.1149, 0.5466], ["S", "4a", 0.2086, 0.1115, 0.189], ["S", "4a", 0.2108, 0.6137, 0.1623], ["S", "4a", 0.2251, 0.8505, 0.9157], ["S", "4a", 0.2408, 0.3476, 0.9084]], "relaxed_in": "r²SCAN", "starting_structure": "a calculated one from the Materials Project"}, "values": {"magnetic_order": "antiferromagnetic", "kind_of_order_is_decided_in_this_method": true, "net_moment_μB_per_formula_unit": 0.0, "site_moments_μB": {"Cr1": [3.42, -3.42], "Cr2": [3.4, -3.4], "S3": [0.05, -0.05], "S4": [0.04, -0.04]}, "list_of_orders": [{"order": "the ground state's order (spins opposed in all of the Cr1–Cr2 pairs at 3.98 Å, none at 5.25 Å, none at 5.28 Å and all at 5.99 Å)", "energy_meV_per_magnetic_atom": -3.1}, {"order": "spins opposed in all of the Cr1–Cr2 pairs at 3.98 Å, none at 5.25 Å, none at 5.28 Å and none at 5.99 Å", "energy_meV_per_magnetic_atom": -1.7}, {"order": "spins opposed in half of the Cr1–Cr2 pairs at 3.98 Å, none at 5.25 Å, none at 5.28 Å and half at 5.99 Å", "energy_meV_per_magnetic_atom": -0.9}, {"order": "parallel spins", "energy_meV_per_magnetic_atom": 0}, {"order": "spins opposed in all of the Cr1–Cr2 pairs at 3.98 Å, all at 5.25 Å, all at 5.28 Å and all at 5.99 Å", "energy_meV_per_magnetic_atom": 65}]}, "ground_state": {"method": "r²SCAN", "program": "dft", "energy_above_hull_meV_per_atom": 28}, "notes_on_the_results": {"notes": ["By their coarse meshes of k-points, the list's energies can be several meV off.", "Spins are opposed in all of the Cr1–Cr2 pairs at 3.98 Å and in none at 5.25 Å. The spins form alternating (112) layers, 1.0 to 1.2 Å apart. The pairs that S bridges at over 140° are Cr–S–Cr at 5.25 Å (170°) and 5.28 Å (170°), all parallel.", "This is the lowest state found from 52 collinear starts. The list's distances and energies, per Cr, are from rougher runs with fewer k-points, on the structure relaxed from parallel spins. With the full k-points, and relaxed only where that promised a gain, this state lies 3.1 meV per Cr below parallel spins. Relaxing this order promised next to no gain, so its structure is the one to which the parallel start relaxed. The list leaves out further states, from +1.1 up. In the list, the state at 0 is a metal.", "Without a U, the gap in r²SCAN of a compound with moments on an open d shell can be several times too narrow."]}}